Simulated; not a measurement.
{"formula": "AgCuRuO4", "space_group": "Imma", "property": "magnetic ground state among collinear orders", "method": {"name": "r²SCAN+U (U = 3 eV on Cu)", "program": "dft", "known_error": "It can choose the wrong order, or give one to a crystal that really has none, and on three antiferromagnets of divalent Cu in our tests, r²SCAN with a U made the strongest coupling 1.3 to 1.9 times the measured one. Its competing phases and elements may have used one too. Put on one zero, their energies agreed within 0.13 meV per atom in nine of ten, but about one magnetic run in fifty ended in another state."}, "notes": ["The moments are spins alone, and a site's is that within a sphere whose radius is about 0.4 of its atom's shortest bond. That holds only a third to three quarters of a 4d or 5d ion's spin.", "A label such as O2 counts that element's sites, in the structure's order.", "Where Cu is beyond divalent, the gap and the moments can be false: r²SCAN with a U gave both to LaCuO₃, whose films are paramagnetic metals (Wang et al., arXiv:2504.07369, 2025)."], "caution": "Some of these results are doubtful; see the notes after them.", "structure": {"cell": {"a": 5.648, "b": 6.005, "c": 10.033}, "sites": [["Ag", "4e", 0, 0.25, 0.6678], ["Cu", "4c", 0.25, 0.25, 0.25], ["Ru", "4a", 0, 0, 0], ["O", "8h", 0, 0.0411, 0.1951], ["O", "8i", 0.2247, 0.25, 0.9914]], "relaxed_in": "r²SCAN+U (U = 3 eV on Cu)", "starting_structure": "a calculated one from the Alexandria database"}, "values": {"magnetic_order": "ferrimagnetic", "kind_of_order_is_decided_in_this_method": true, "net_moment_μB_per_formula_unit": 2.0, "magnetisation_T": 0.27, "site_moments_μB": {"Ag": 0.09, "Cu": -0.57, "Ru": 1.48, "O2": 0.23}, "list_of_orders": [{"order": "the ground state's order (spins opposed in none of the Cu–Cu pairs at 2.82 Å, none of the Ru–Ru pairs at 2.99 Å and all of the Cu–Ru pairs at 3.25 Å)", "energy_meV_per_magnetic_atom": -117}, {"order": "spins opposed in half of the Cu–Cu pairs at 2.82 Å, none of the Ru–Ru pairs at 2.99 Å and 3/4 of the Cu–Ru pairs at 3.25 Å", "energy_meV_per_magnetic_atom": -93}, {"order": "spins opposed in all of the Cu–Cu pairs at 2.82 Å, none of the Ru–Ru pairs at 2.99 Å and half of the Cu–Ru pairs at 3.25 Å", "energy_meV_per_magnetic_atom": -72}, {"order": "parallel spins", "energy_meV_per_magnetic_atom": 0}]}, "ground_state": {"method": "r²SCAN+U", "program": "dft", "energy_above_hull_meV_per_atom": 25}, "notes_on_the_results": {"notes": ["By their coarse meshes of k-points, the list's energies can be several meV off.", "Spins are parallel out to 3.00 Å, and opposed in all of the Cu–Ru pairs at 3.25 Å.", "This is the lowest state found from 13 collinear starts. The list's distances and energies, per Cu or Ru atom, are from rougher runs with fewer k-points, on the structure relaxed from parallel spins. With the two compared states relaxed and with the full k-points, this state lies 121 meV per Cu or Ru atom below parallel spins. The list leaves out further states, from −43 up.", "The electrons with a U may settle in several states, and this is the lowest that a search found in this cell.", "The crystal has moments on Ru, which has no U, and in our tests on such compounds so narrow a gap in r²SCAN+U was typically a seventh of HSE06's.", "The ground state leaves out spin–orbit coupling, which is strong on Ru, and can change or remove the moments, and with them the order and any gap."]}}